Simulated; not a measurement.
{"formula": "BaGe2S5", "space_group": "Fd-3m", "property": "orbital make-up of the electronic states", "method": {"name": "r²SCAN+rVV10, with Löwdin's projections of the states", "program": "our DFT code", "known_error": "In our tests on 61 crystals, our DFT code and VASP agreed within 0.05 eV on a centre and 1 point on a share nine times in ten, but another choice of orbitals often changes a share by 10 to 60% of itself, and typically moves a centre by 0.1 eV, or by 0.3 for an early metal's d and 0.7 for a metal's p."}, "notes": ["Our DFT code projects the states on free atoms' orbitals, made orthogonal by Löwdin's method, and our own script averages over energy, so counts and shares are approximate.", "A shell's centre is the mean energy of the middle 80% of its filled states, over all its element's atoms, and its marks are the means around their 10% and 90% points. Its count includes its share of the bonds, so a formally empty shell has one too.", "Energies are from the valence-band top, and states are counted down to −17 eV. A shell may have gaps between its marks, so its centre is a mean and needn't be a level. Weight in a distant band can pull a mark far out, and the centre too.", "The shares of the highest filled and the lowest empty state are means over any states that are degenerate with them. Those within 0.3 eV can differ, since a flatter band nearby can outweigh that state.", "The rest of the states lies in shells that aren't named, such as most elements' outer s, or in no orbital, as between the atoms. Most metals' empty p shells aren't projected on, so their neighbours' counts and shares take in part of that weight.", "The empty d shell of Ba is projected on for the shares, and not for the counts.", "The d shell of Ba is wide enough to take in part of the neighbours' states, so its weight in the filled states can be too high.", "These states are calculated without spin–orbit coupling, which would split Ba 5p.", "The remaining notes are on the crystal's structure and ground state.", "The gap in r²SCAN+rVV10 is typically 20 to 30% too narrow, by our tests."], "values": {"filled_shells": {"Ba 5p": {"electrons_per_atom": 6.0, "centre_eV": -12.0, "lower_mark_eV": -12.5, "upper_mark_eV": -11.3}, "Ge 4s": {"electrons_per_atom": 1.2, "centre_eV": -9.94, "lower_mark_eV": -14.3, "upper_mark_eV": -6.0}, "Ge 4p": {"electrons_per_atom": 2.2, "centre_eV": null, "lower_mark_eV": null, "upper_mark_eV": -2.2}, "S 3p": {"electrons_per_atom": 4.7, "centre_eV": -1.89, "lower_mark_eV": -5.3, "upper_mark_eV": -0.4}}, "shares_within_0.3_eV_of_the_valence_band_top_percent": {"S 3p": 97, "Ba 5d": 1, "Ge 4p": 1, "the rest": 2}, "shares_within_0.3_eV_of_the_conduction_band_bottom_percent": {"S 3p": 36, "Ge 4s": 28, "Ba 5d": 18, "Ge 4p": 4, "the rest": 14}, "shares_of_the_highest_filled_state_percent": {"S 3p": 98, "the rest": 2}, "shares_of_the_lowest_empty_state_percent": {"S 3p": 34, "Ge 4s": 28, "Ba 5d": 18, "Ge 4p": 5, "the rest": 15}}, "structure": {"origin_choice": 2, "cell": {"a": 14.936}, "sites": [["Ba", "16c", 0, 0, 0], ["Ge", "32e", 0.2913, 0.2913, 0.2913], ["S", "32e", 0.2083, 0.2083, 0.2083], ["S", "48f", 0.4501, 0.125, 0.125]], "relaxed_in": "r²SCAN+rVV10", "starting_structure": "a measured one from the Crystallography Open Database"}, "ground_state": {"method": "r²SCAN+rVV10", "program": "our DFT code", "energy_above_hull_meV_per_atom": 0, "magnetic_order": "none"}, "notes_on_the_results": {"notes": ["Part of Ge 4p lies far down, among the s bands, which pull its lower mark down to −12.7 eV, and can pull its centre too, which comes out at −6.09 eV, so neither is given as a value.", "The highest energy at which Ba 5p holds most of the states is −11.97 eV, and the next band begins 0.05 eV above that."]}, "run_times": {"this_property": ["Our DFT code, r²SCAN+rVV10 single point with density of states, 2 runs (32 atoms, 3×3×3 k-mesh, 7×7×7 k-mesh for the density of states): 37 to 38 s each on 16 vCPUs (AMD EPYC).", "Of these, the runs added for the analysis of the shells (methods run: r²SCAN+rVV10) used 9.9 vCPU-minutes.", "Of these, the runs added for the analysis of the band edges (methods run: r²SCAN+rVV10) used 10 vCPU-minutes.", "A calculation may also rest on runs that weren't added for it."]}}